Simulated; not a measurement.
{"formula": "LaIn3Bi2", "space_group": "C2/c", "property": "Bader charges", "method": {"name": "r²SCAN+rVV10, with Bader's analysis of the density", "program": "our DFT code", "known_error": "In our tests on over 100 crystals, our DFT code's and VASP's mean charges of an element differed by 0.01 e in the median, and by about 0.3 e at most, in perchlorates, where our DFT code's match a calculation with all the electrons."}, "notes": ["A Bader charge is not an oxidation state: in a salt it's usually smaller, and in an alloy it also counts how the atoms share the space.", "Our own script averages the atoms' charges, and gives any maximum of the density on a bond between two like atoms of a non-metal or metalloid to those atoms.", "Electrons between the atoms, as in an electride, count as an atom's unless the density has a maximum there.", "The values leave out spin–orbit coupling."], "caution": "The crystal's structure or ground state is in some doubt; see the notes after the results.", "structure": {"cell": {"a": 6.713, "b": 11.604, "c": 8.927, "beta": 91.77}, "sites": [["La", "4e", 0, 0.1069, 0.25], ["In", "4e", 0, 0.6047, 0.25], ["In", "8f", 0.2454, 0.3682, 0.0692], ["Bi", "8f", 0.2273, 0.3733, 0.4081]], "relaxed_in": "r²SCAN+rVV10", "starting_structure": "a calculated one from the Alexandria database"}, "values": {"mean_charges_e": {"La": 1.35, "In": -0.07, "Bi": -0.57}, "mean_basin_volumes_Å3": {"La": 24.9, "In": 26.9, "Bi": 34.0}}, "ground_state": {"method": "r²SCAN+rVV10", "program": "our DFT code", "energy_above_hull_meV_per_atom": 78, "magnetic_order": "none"}, "notes_on_the_results": {"notes": ["The remaining notes are on the crystal's structure and ground state.", "Started from a learned potential's guess instead, DFT relaxes the crystal into another form, with space group C2/c and 28.77 Å³ per atom, which is 14 meV per atom lower, and which the energy above the hull doesn't count."]}, "run_times": {"this_property": ["Our DFT code, r²SCAN+rVV10 single point with Bader charges (12 atoms, 240 k-points): 27 s on 16 vCPUs (Intel Xeon)."]}}